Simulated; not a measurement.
{"formula": "YAuSi2", "space_group": "Cmcm", "property": "plasma frequency and Fermi velocity", "method": {"name": "r²SCAN", "program": "The DFT code and BoltzTraP2 26.3.1", "known_error": "In our tests on 28 metals, its plasma frequencies missed the measured ones by 13% in the median and were mostly too high, most of all in the magnets Fe and FeSn, at 1.7 and 2.6 times the measured."}, "notes": ["BoltzTraP2 interpolated the bands from 654 irreducible k-points. The sums over the Fermi surface are at 300 K, without spin–orbit coupling. The plasma frequency is Drude's, unscreened. All electrons are taken to have one mean free path λ, which isn't calculated. Correlations that make electrons heavier are left out."], "structure": {"cell": {"a": 4.19, "b": 16.952, "c": 4.227}, "sites": [["Y", "4c", 0, 0.0969, 0.25], ["Au", "4c", 0, 0.7548, 0.25], ["Si", "4c", 0, 0.3337, 0.25], ["Si", "4c", 0, 0.4688, 0.25]], "relaxed_in": "r²SCAN", "starting_structure": "a calculated one from the Alexandria database"}, "values": {"plasma_frequency_eV": 4.33, "rms_fermi_velocity_1e5_m_per_s": 7.12, "resistivity_times_mean_free_path_1e-16_ohm_m2": 19.6, "lowest_plasma_frequency_eV": 4.02, "highest_plasma_frequency_eV": 4.77, "resistivity_times_mean_free_path_along_best_axis_1e-16_ohm_m2": 17.6, "resistivity_times_mean_free_path_along_worst_axis_1e-16_ohm_m2": 21.0}, "ground_state": {"method": "r²SCAN", "program": "dft", "energy_above_hull_meV_per_atom": 107, "magnetic_order": "none"}, "notes_on_the_results": {"notes": ["The plasma frequency is 4.77 eV along c, 4.17 along b and 4.02 along a, with a root mean square of 4.33. On their own k-mesh, these sums have 0.27 states per eV and atom at the Fermi level.", "The resistivity times λ is 17.6 × 10⁻¹⁶ Ω m² along c, 20.7 along b and 21.0 along a, with a harmonic mean of 19.6."]}, "run_times": {"this_property": ["r²SCAN single point with band energies (8 atoms, 320 k-points, bands at 112 k-points): 15 s on 4 vCPUs (AMD EPYC).", "r²SCAN single point with band energies, 4 runs (8 atoms, 320 k-points): from 9 s (bands at 320 k-points) to 15 s (bands at 654 k-points) on 16 vCPUs (Intel Xeon), summing to 52 s.", "BoltzTraP2, band interpolation and Boltzmann transport, 3 runs (8 atoms, 4 bands): from 8 s (265 irreducible k-points) to 16 s (654 irreducible k-points) on 4 vCPUs (AMD EPYC), summing to 33 s.", "Together these used 17 vCPU-minutes."]}}